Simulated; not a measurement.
{"material": "amorphous SiO₂/largely crystalline HfO₂ with an oxide layer of 50% Ca and 50% Pr", "family": "dipole layers between amorphous silica and largely crystalline hafnia", "design": {"dopant": "Pr", "codopant": "Ca", "share": 50}, "added_cations_1e14_per_cm2": {"Ca": 3.63, "Pr": 3.63}, "method": "Learned potentials made this structure. NEP89 quenched the two films, and PET-MAD relaxed them, and then, with every mass set to 25 u, melted the middle of the stack at 5000 K, held it at 3200 K for 4.5 ps, cooled it to 1400 K in 9 ps and then to 100 K, and relaxed it. r²SCAN in our DFT code at 500 eV (PAW, Γ point, dipole correction) then relaxed it for up to 12 steps, towards 0.12 eV/Å. Atoms tagged 0 stayed where the potentials put them, and those tagged 2 moved as one body. The undoped stacks' and crystalline oxides' values were calculated beforehand in our DFT code, with the same PAW files. A threshold shift is the vacuum step of a blank, which is the same stack with a layer of HfO₂, less this stack's. The learned potential is poor for open 4f shells, so it melted La in place of Pr, and only the DFT relaxation tells the two apart. There Pr is trivalent, with its 4f electrons held in the core, so their levels are left out of the gap.", "check_against_measurements": "This method missed its check: for six elements, differences between mean shifts were 0.32 V off, where 0.25 was allowed and predicting no change gives 0.44. That supports a large change's direction, and not its size. The other quantities are unchecked. No measured shift was compared for Ca. No measured shift was compared for Pr.", "limits": "There is no silicon channel, gate metal or fixed charge, and the layer was put at the interface by hand. The potentials have no explicit long-range electrostatics. PET-MAD's energies favour large dipoles more than r²SCAN's do, so it probably exaggerates differences between layers. The slab's free faces can set its gap. The melt's height is fixed by an assumed volume for each oxide, which the added thickness mostly repeats.", "note": "This is one small glass. Its step scatters from glass to glass by 0.6 to 1.2 V, depending on the layer, so only the mean of many is a prediction. A state's shares are as our DFT code divides it among the atoms, and another division would give other shares.", "caution": "Some of these results are doubtful; see the notes after them.", "zero_of_the_shifts": "The blank only adds HfO₂ to HfO₂, which should shift nothing, yet its vacuum step lies 0.26 ± 0.05 V from that of the stack with no layer, for an unknown cause. So the zero of these shifts is unsure by about that much, and those from the blank were mostly more negative than the measured ones.", "threshold_shift_of_all_cells_V": {"mean": -0.807, "standard_error": 0.086, "cells": 125, "mean_from_the_stack_with_no_layer": -0.549}, "r2SCAN": {"vacuum_step_hafnia_less_silica_eV": -1.526, "slab_gap_eV": 4.004, "highest_filled_state_shares": {"Si": 0.02, "O": 0.96, "Hf": 0.0, "Pr": 0.01, "Ca": 0.0}, "lowest_empty_state_shares": {"Si": 0.01, "O": 0.41, "Hf": 0.58, "Pr": 0.0, "Ca": 0.0}, "threshold_shift_V": 0.904, "largest_force_left_eV_per_angstrom": 0.066, "dopants": {"Ca": {"effective_coordination_number": 5.24, "oxygen_bond_angstrom": 2.36, "share_of_its_oxygens_on_Si": 0.5, "share_of_its_oxygens_on_Hf": 0.61}, "Pr": {"effective_coordination_number": 6.16, "oxygen_bond_angstrom": 2.452, "share_of_its_oxygens_on_Si": 0.72, "share_of_its_oxygens_on_Hf": 0.28}}, "Si_O_Si_bridges": 39, "oxygens_on_one_Si": 18, "O_O_bonds": 0}, "structure_from_the_learned_potentials": {"cell_angstrom": [10.5, 10.5, 29.0], "elements": "Si O O Si Si O O O O Si O O O Si O Si O Si O O O O Si O Si Si Si Si O O Si O O O Si Si Si Si O O O O Si O O O Si O O O O O O O O Si O O O O O O O O O Si O Si O Si O Si O O O Hf O O Hf O Hf Hf Hf O O Hf Hf O Hf O O O Hf O Hf O O O O O Hf Hf O O Hf O Hf O O O O O O Hf Hf O O Hf O O O O O Hf O Hf O O O Hf O Hf O O O Hf Hf O O Hf O O O O Pr Ca O Ca O O O O Ca O Pr Pr Pr O O O Ca O", "tags": "011110101110101011011100011100110011010010000101001111111101111000100001212211212121211222211211112122212211112111122122121122222212211212112121111111111111111111", "positions_angstrom": [[6.169, 8.598, 8.409], [10.403, 10.46, 11.894], [9.661, 3.162, 9.616], [10.05, 9.576, 10.507], [7.787, 3.528, 12.52], [3.147, 6.063, 6.65], [2.01, 4.142, 16.317], [7.966, 6.501, 5.906], [2.072, 7.061, 11.688], [6.843, 8.302, 13.636], [7.152, 3.246, 18.162], [3.481, 0.656, 8.07], [6.753, 4.624, 11.818], [1.668, 5.991, 7.34], [8.74, 0.978, 19.396], [1.436, 3.488, 6.041], [6.913, 9.894, 13.987], [2.159, 0.26, 14.501], [7.749, 8.847, 8.6], [3.722, 10.411, 14.626], [5.048, 1.442, 10.055], [9.004, 8.281, 10.66], [9.06, 3.06, 6.386], [9.16, 4.525, 7.031], [2.323, 1.757, 8.257], [10.34, 3.958, 10.882], [6.063, 5.41, 10.581], [1.283, 6.949, 10.315], [2.502, 4.258, 5.028], [5.231, 5.897, 5.25], [8.333, 7.502, 9.386], [0.399, 5.45, 10.537], [0.892, 1.212, 8.779], [1.892, 6.64, 8.82], [5.287, 8.047, 11.277], [0.535, 1.401, 12.498], [6.396, 6.218, 6.394], [1.416, 7.016, 17.247], [6.425, 4.864, 7.331], [9.197, 1.808, 7.42], [5.574, 7.376, 14.108], [5.918, 7.503, 7.25], [6.14, 3.351, 6.754], [2.119, 2.193, 6.705], [5.834, 2.175, 7.824], [2.988, 2.847, 9.333], [3.899, 4.96, 5.677], [4.254, 9.047, 11.98], [10.445, 3.09, 5.446], [4.702, 3.563, 6.005], [5.447, 2.37, 14.48], [4.252, 3.029, 11.912], [0.705, 2.703, 11.53], [9.208, 4.23, 12.024], [7.223, 6.341, 9.844], [4.323, 2.968, 10.327], [5.215, 4.276, 9.773], [9.362, 0.311, 9.639], [7.493, 2.953, 5.872], [5.013, 6.411, 11.358], [6.726, 8.308, 11.959], [0.777, 8.574, 10.053], [1.798, 1.323, 15.71], [9.209, 6.753, 8.238], [0.376, 6.528, 6.419], [5.028, 0.92, 8.488], [8.314, 7.688, 14.029], [9.854, 1.72, 8.902], [5.696, 10.062, 7.988], [9.309, 6.097, 6.789], [1.32, 4.409, 7.401], [1.857, 5.24, 15.111], [7.355, 10.107, 22.154], [2.078, 6.129, 20.071], [2.102, 2.371, 23.92], [5.606, 3.743, 22.445], [9.272, 3.376, 16.278], [0.41, 5.985, 18.058], [3.857, 6.326, 23.548], [2.049, 8.723, 20.318], [2.105, 3.741, 22.447], [5.523, 10.05, 18.494], [9.105, 8.993, 22.447], [0.454, 0.474, 18.399], [5.608, 5.181, 23.971], [7.286, 2.285, 19.903], [0.209, 7.227, 19.937], [7.354, 7.581, 21.963], [0.357, 6.328, 23.548], [0.352, 7.58, 21.963], [9.105, 7.622, 23.921], [3.851, 8.841, 18.349], [2.169, 10.059, 18.811], [5.607, 10.431, 23.97], [2.065, 4.608, 18.617], [8.954, 0.15, 16.373], [9.031, 6.239, 20.038], [0.586, 3.247, 18.329], [2.102, 7.621, 23.923], [3.66, 0.85, 18.3], [2.104, 8.992, 22.449], [7.357, 6.328, 23.547], [3.85, 7.58, 21.964], [2.105, 0.974, 20.251], [0.356, 1.078, 23.545], [0.355, 10.106, 22.157], [0.281, 2.013, 19.834], [5.575, 8.654, 20.302], [9.375, 8.783, 20.041], [2.88, 6.479, 17.71], [0.352, 2.33, 21.961], [7.307, 6.028, 18.085], [0.654, 4.502, 14.296], [0.379, 2.834, 15.493], [7.264, 7.316, 19.662], [9.105, 10.431, 23.971], [3.849, 2.33, 21.962], [5.776, 4.702, 18.177], [0.357, 4.857, 22.158], [2.106, 10.43, 23.971], [2.123, 3.461, 20.334], [5.603, 2.373, 23.916], [5.328, 6.21, 19.572], [3.761, 7.397, 19.818], [2.108, 5.18, 23.972], [3.856, 1.079, 23.546], [9.103, 2.373, 23.917], [3.856, 4.856, 22.157], [5.603, 7.622, 23.919], [9.106, 3.744, 22.445], [10.173, 1.735, 13.859], [7.356, 1.079, 23.544], [3.855, 10.106, 22.157], [9.11, 3.33, 20.316], [3.839, 3.602, 18.39], [5.605, 8.994, 22.446], [3.858, 2.184, 19.905], [7.351, 2.332, 21.96], [5.589, 3.521, 20.302], [9.152, 9.992, 18.174], [9.107, 5.181, 23.971], [7.31, 8.936, 18.35], [7.356, 4.858, 22.155], [0.884, 8.424, 17.88], [4.148, 2.081, 16.26], [7.495, 2.006, 15.806], [5.283, 8.285, 9.692], [9.086, 4.582, 18.264], [7.69, 4.047, 14.06], [3.13, 5.611, 14.255], [7.455, 2.022, 12.238], [5.294, 4.448, 16.308], [9.32, 9.809, 14.324], [5.983, 0.755, 17.028], [5.36, 0.871, 12.744], [5.324, 4.792, 13.987], [3.047, 7.966, 13.581], [1.238, 6.712, 15.647], [2.028, 1.056, 13.042], [1.226, 9.451, 14.459], [9.226, 5.692, 13.952], [5.673, 0.968, 19.916]]}, "structure_after_r2SCAN": {"cell_angstrom": [10.5, 10.5, 29.0], "elements": "Si O O Si Si O O O O Si O O O Si O Si O Si O O O O Si O Si Si Si Si O O Si O O O Si Si Si Si O O O O Si O O O Si O O O O O O O O Si O O O O O O O O O Si O Si O Si O Si O O O Hf O O Hf O Hf Hf Hf O O Hf Hf O Hf O O O Hf O Hf O O O O O Hf Hf O O Hf O Hf O O O O O O Hf Hf O O Hf O O O O O Hf O Hf O O O Hf O Hf O O O Hf Hf O O Hf O O O O Pr Ca O Ca O O O O Ca O Pr Pr Pr O O O Ca O", "tags": "011110101110101011011100011100110011010010000101001111111101111000100001212211212121211222211211112122212211112111122122121122222212211212112121111111111111111111", "positions_angstrom": [[6.169, 8.598, 8.409], [10.328, 10.395, 11.884], [9.633, 3.154, 9.615], [10.012, 9.541, 10.482], [7.699, 3.487, 12.447], [3.147, 6.063, 6.65], [1.876, 3.965, 16.215], [7.966, 6.501, 5.906], [2.06, 7.016, 11.671], [6.738, 8.218, 13.644], [6.852, 2.963, 18.0], [3.481, 0.656, 8.07], [6.672, 4.564, 11.718], [1.668, 5.991, 7.34], [8.446, 0.652, 19.196], [1.436, 3.488, 6.041], [6.831, 9.833, 13.949], [2.08, 0.109, 14.427], [7.749, 8.847, 8.6], [3.65, 10.287, 14.546], [5.025, 1.45, 10.057], [8.959, 8.257, 10.662], [9.06, 3.06, 6.386], [9.16, 4.525, 7.031], [2.323, 1.757, 8.257], [10.291, 3.935, 10.902], [6.013, 5.394, 10.508], [1.259, 6.917, 10.311], [2.502, 4.258, 5.028], [5.231, 5.897, 5.25], [8.312, 7.486, 9.375], [0.371, 5.415, 10.536], [0.892, 1.212, 8.779], [1.892, 6.64, 8.82], [5.241, 8.001, 11.259], [0.441, 1.334, 12.508], [6.396, 6.218, 6.394], [1.129, 6.738, 17.107], [6.425, 4.864, 7.331], [9.197, 1.808, 7.42], [5.443, 7.313, 14.082], [5.918, 7.503, 7.25], [6.14, 3.351, 6.754], [2.119, 2.193, 6.705], [5.834, 2.175, 7.824], [2.954, 2.846, 9.337], [3.899, 4.96, 5.677], [4.212, 9.002, 11.963], [10.445, 3.09, 5.446], [4.702, 3.563, 6.005], [5.341, 2.188, 14.366], [4.209, 3.049, 11.893], [0.612, 2.654, 11.568], [9.129, 4.202, 12.014], [7.186, 6.328, 9.802], [4.289, 2.98, 10.305], [5.153, 4.268, 9.698], [9.36, 0.296, 9.62], [7.493, 2.953, 5.872], [4.947, 6.372, 11.287], [6.672, 8.224, 11.966], [0.735, 8.532, 10.045], [1.689, 1.117, 15.671], [9.209, 6.753, 8.238], [0.376, 6.528, 6.419], [5.028, 0.92, 8.488], [8.188, 7.579, 14.065], [9.854, 1.72, 8.902], [5.696, 10.062, 7.988], [9.309, 6.097, 6.789], [1.32, 4.409, 7.401], [1.693, 5.024, 14.973], [7.066, 9.764, 21.974], [1.779, 5.798, 19.918], [1.812, 2.029, 23.74], [5.317, 3.4, 22.265], [8.987, 3.113, 16.115], [0.133, 5.662, 17.862], [3.568, 5.984, 23.367], [1.774, 8.406, 20.134], [1.816, 3.399, 22.267], [5.269, 9.741, 18.315], [8.816, 8.65, 22.267], [0.182, 0.158, 18.282], [5.319, 4.838, 23.791], [7.013, 1.961, 19.712], [-0.083, 6.891, 19.775], [7.065, 7.238, 21.783], [0.068, 5.985, 23.367], [0.063, 7.237, 21.783], [8.816, 7.28, 23.74], [3.587, 8.544, 18.164], [1.914, 9.767, 18.641], [5.318, 10.088, 23.79], [1.81, 4.3, 18.441], [8.808, -0.196, 16.224], [8.747, 5.905, 19.86], [0.367, 2.882, 18.023], [1.813, 7.278, 23.742], [3.422, 0.55, 18.132], [1.815, 8.649, 22.269], [7.068, 5.985, 23.366], [3.561, 7.237, 21.784], [1.856, 0.652, 20.087], [0.066, 0.736, 23.365], [0.066, 9.763, 21.977], [0.029, 1.717, 19.635], [5.288, 8.341, 20.123], [9.067, 8.442, 19.912], [2.596, 6.237, 17.608], [0.062, 1.987, 21.781], [7.025, 5.759, 17.91], [0.47, 4.242, 14.25], [0.218, 2.632, 15.577], [6.985, 7.018, 19.495], [8.816, 10.088, 23.791], [3.56, 1.987, 21.781], [5.502, 4.431, 18.005], [0.068, 4.514, 21.978], [1.817, 10.087, 23.791], [1.78, 3.123, 20.132], [5.314, 2.03, 23.736], [5.041, 5.9, 19.423], [3.47, 7.088, 19.628], [1.819, 4.837, 23.792], [3.567, 0.736, 23.365], [8.813, 2.03, 23.736], [3.566, 4.513, 21.977], [5.314, 7.28, 23.739], [8.816, 3.401, 22.265], [10.074, 1.555, 13.881], [7.067, 0.736, 23.364], [3.566, 9.763, 21.977], [8.857, 3.003, 20.115], [3.582, 3.304, 18.256], [5.316, 8.651, 22.266], [3.607, 1.857, 19.731], [7.062, 1.989, 21.78], [5.31, 3.189, 20.149], [8.901, 9.643, 18.017], [8.817, 4.838, 23.791], [7.046, 8.625, 18.186], [7.067, 4.516, 21.975], [0.553, 8.126, 17.741], [4.012, 1.849, 16.153], [7.347, 1.546, 15.531], [5.281, 8.298, 9.688], [8.776, 4.274, 18.081], [7.495, 4.004, 13.972], [2.963, 5.444, 14.142], [7.376, 1.973, 12.172], [4.96, 4.218, 16.165], [9.329, 9.593, 14.169], [5.799, 0.477, 16.903], [5.305, 0.742, 12.622], [5.127, 4.51, 13.812], [3.054, 7.83, 13.582], [1.007, 6.481, 15.499], [1.944, 0.969, 13.013], [1.203, 9.262, 14.364], [9.061, 5.547, 14.107], [5.41, 0.645, 19.754]]}, "notes_on_the_results": {"known_limit": "Where our DFT code holds a lanthanide's 4f shell in the core, it uses pslibrary's PAW files with an added f projector. That projector was set by agreement with VASP, so a repeat in VASP isn't wholly independent. "}, "run_times": ["melt and quench of 2 cells with the learned potential PET-MAD, 64 runs (162 atoms): 2,072 to 5,404 s each on 4 vCPUs (AMD EPYC, Intel Xeon).", "r²SCAN relaxation in our DFT code, 126 runs (162 atoms): 146 to 1,388 s each on 16 vCPUs (AMD EPYC, Intel Xeon).", "HSE06 single point in our DFT code, 4 runs (162 atoms): 453 to 1,267 s each on 16 vCPUs (AMD EPYC, Intel Xeon)."]}